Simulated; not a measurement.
{"material": "I-4 Ni₃P(110) on Fm-3m Au(100)", "family": "joints between two conductors", "design": {"substrate": "Au", "film": "Ni3P", "fit": 1}, "method": "One abrupt interface between two stoichiometric slabs in vacuum, at 0 K, with the film strained to the substrate. Indices are on the axes of each space group's standard setting. Each crystal was relaxed beforehand in r²SCAN+rVV10 in VASP. The learned potential PET-MAD ranked its faces and endings, and with D3 chose the arrangement, and but for magnetic metals and some other magnets set the film's thinning and inner displacements and each slab's far face, which DFT holds as they are. r²SCAN+rVV10 in our DFT code (PAW, 480 eV, dipole correction) relaxed up to 6 Å on each side of the interface, and the same atoms of each slab alone, for up to three pairs of endings. The values are those of the pair with the highest work of separation less the cost of its two cuts, which is the potential's less what the bare slabs gain in DFT.", "check_against_measurements": {"summary": "The works were compared with published values for 30 pairs. The 6 pairs of solid elements, whose values rest on estimated surface energies, were 0.27 J/m² off (root mean square), but the 24 of a metal on a carbide, nitride or boride, mostly measured as liquid drops and then raised by 28% (the median by which the solid metals' calculated surface energies exceed their liquids' measured surface tensions), were 1.3 J/m² too high on average, and their differences hardly beat predicting none (1.15 against 1.26 J/m²). The work functions of 41 faces, nearly all of elements, were 0.31 eV off, and 0.11 eV too low on average. Works between other compounds, and the distance, are unchecked. About a fifth of the library was added after this comparison: most of its magnets, ordered alloys and semimetals, every crystal of over 24 atoms, and those with Pr, Nd or a noble gas.", "properties": {"work of separation": {"bar": "missed, with an error in a change of 1.18 J/m², against a bar of 0.45 and 1.44 for predicting no change", "least_change_taken_as_resolved": "1.45 J/m²"}, "contact potential": {"bar": "missed, with an error in a change of 0.41 eV, against a bar of 0.30 and 0.82 for predicting no change", "least_change_taken_as_resolved": "0.45 eV"}}}, "warnings": ["Nothing tests how far the two crystals would react in time, or whether this interface could be grown. Other faces, endings or oxygen contents can give very different values."], "substrate": {"formula": "Au", "space_group": "Fm-3m", "lattice_lengths_A": [4.112, 4.112, 4.112], "face": "(100)", "cells_in_the_ending": 1, "outer_planes_before_relaxing": "Au, Au at 2.1 Å", "bare_work_function_eV": 5.2}, "film": {"formula": "Ni3P", "space_group": "I-4", "lattice_lengths_A": [8.844, 8.844, 4.317], "face": "(110)", "cells_in_the_ending": 1, "outer_planes_before_relaxing": "Ni₂, NiP at 0.4 Å, P at 1.0 Å, Ni at 1.3 Å", "on_the_relaxed_bare_face": "each element's outermost atom lies at a depth of 0.0 Å for Ni and 0.1 Å for P", "note": "The lattice lengths are the unstrained crystal's, and the bare levels the strained film's.", "bare_work_function_eV": 4.87}, "fit": "1 cell of Ni₃P(110) on 3 of Au(100), with [001] along [001], in 25.4 Å² and 50 atoms; the film is strained by −1.4% and −4.8% in the plane and +3.9% along its normal", "values": {"work_of_separation_J_per_m2": 2.55, "shortest_distance_across_A": 2.55, "contact_potential_eV": -0.33}, "standard_errors": {}, "definitions": {"work_of_separation_J_per_m2": "The energy to part the interface into two relaxed slabs, with the film still strained.", "shortest_distance_across_A": "The shortest distance between an atom of the substrate and one of the film.", "contact_potential_eV": "The film's work function less the substrate's, on the bare faces that join."}, "search": ["the learned potential PET-MAD, with D3's dispersion, relaxed 32 placings, and has a work of separation of 2.73 J/m² for this one", "Ni₃P ends, before relaxing and in one cell of its face, in Ni₂, NiP at 0.4 Å, P at 1.0 Å, Ni at 1.3 Å"], "other_endings": [], "bonding": "shortest distance across 2.55 Å (Ni–Au, the film's atom first); contacts within 1.17 times their covalent radii and 0.7 Å of both atoms' shortest: Ni–Au 27.6 per nm² at 2.55–2.75 Å, P–Au 3.9 per nm² at 2.67 Å", "structure": {"cell_A": [[2.907, 2.907, 0.0], [-5.815, 2.907, 0.0], [0.0, 0.0, 38.4]], "symbols": "Au Au Au Au Au Au Au Au Au Au Au Au Au Au Au Au Au Au Ni Ni P Ni P Ni Ni Ni Ni Ni Ni P Ni P Ni Ni Ni Ni P Ni P Ni Ni Ni Ni Ni Ni P Ni P Ni Ni", "substrate_atoms": 18, "positions_from_the_learned_potential_A": [[-1.45, 4.35, 7.4], [-2.91, 2.9, 9.44], [-1.45, 4.36, 11.51], [-2.9, 2.91, 13.57], [-1.44, 4.36, 15.65], [-2.93, 2.89, 17.81], [-4.36, 4.35, 7.4], [-2.91, 5.81, 9.44], [-4.35, 4.36, 11.51], [-5.8, 2.91, 13.56], [-4.34, 4.34, 15.61], [-5.78, 2.9, 17.65], [-1.45, 1.45, 7.4], [0.0, 2.9, 9.44], [-1.45, 1.46, 11.51], [0.01, 2.92, 13.57], [-1.44, 1.47, 15.61], [0.06, 2.93, 17.59], [-5.06, 3.22, 31.0], [-2.7, 2.17, 30.96], [-3.12, 4.22, 30.83], [1.1, 2.77, 30.65], [-0.74, 1.71, 30.25], [-1.27, 3.77, 29.77], [-3.08, 5.59, 28.81], [-3.66, 3.22, 28.81], [-2.04, 1.56, 28.4], [0.31, 2.14, 28.28], [-1.51, 4.02, 27.41], [-3.63, 4.5, 27.07], [0.43, 0.44, 26.41], [-1.05, 2.13, 26.49], [-3.11, 2.6, 26.07], [0.85, 3.14, 26.04], [-3.55, 4.63, 24.7], [-1.2, 3.6, 24.7], [-4.56, 2.74, 24.26], [-0.44, 1.31, 24.32], [0.71, 3.07, 23.69], [-2.69, 2.26, 23.29], [-4.55, 4.11, 22.45], [-2.22, 4.64, 22.37], [-0.63, 2.99, 21.98], [-1.13, 0.65, 21.87], [-2.92, 2.63, 20.88], [-5.09, 3.03, 20.6], [1.83, 1.9, 19.9], [0.35, 3.52, 20.13], [-1.56, 4.21, 19.48], [-0.68, 1.6, 19.68]], "relaxed_positions_A": [[-1.45, 4.35, 7.4], [-2.91, 2.9, 9.44], [-1.45, 4.36, 11.51], [-2.91, 2.91, 13.55], [-1.48, 4.37, 15.6], [-2.98, 2.9, 17.77], [-4.36, 4.35, 7.4], [-2.91, 5.81, 9.44], [-4.35, 4.36, 11.51], [-5.82, 2.9, 13.56], [-4.37, 4.34, 15.59], [-5.83, 2.89, 17.63], [-1.45, 1.45, 7.4], [0.0, 2.9, 9.44], [-1.45, 1.46, 11.51], [-0.0, 2.91, 13.55], [-1.47, 1.47, 15.58], [-0.01, 2.93, 17.55], [-5.05, 3.22, 31.03], [-2.69, 2.17, 30.99], [-3.11, 4.22, 30.86], [1.11, 2.77, 30.68], [-0.72, 1.71, 30.28], [-1.25, 3.77, 29.8], [-3.07, 5.59, 28.84], [-3.64, 3.22, 28.84], [-2.03, 1.56, 28.43], [0.32, 2.14, 28.31], [-1.5, 4.02, 27.45], [-3.62, 4.49, 27.1], [0.44, 0.44, 26.44], [-1.04, 2.13, 26.52], [-3.09, 2.6, 26.1], [0.86, 3.14, 26.07], [-3.53, 4.63, 24.72], [-1.18, 3.59, 24.71], [-4.53, 2.74, 24.27], [-0.41, 1.3, 24.34], [0.73, 3.07, 23.7], [-2.67, 2.26, 23.27], [-4.52, 4.1, 22.46], [-2.2, 4.65, 22.37], [-0.6, 2.98, 21.99], [-1.11, 0.65, 21.87], [-2.89, 2.65, 20.85], [-5.05, 3.04, 20.58], [1.86, 1.92, 19.91], [0.36, 3.53, 20.12], [-1.54, 4.22, 19.41], [-0.65, 1.61, 19.68]], "largest_force_eV_per_A": 0.029}, "run_times": ["structure search with the learned potential PET-MAD and D3 (50 atoms): 93 s on 16 vCPUs (AMD EPYC).", "r²SCAN+rVV10 relaxation of a slab in our DFT code, 3 runs (18 to 50 atoms): 20 to 124 s each on 16 vCPUs (AMD EPYC).", "r²SCAN+rVV10 single point of a slab in our DFT code, 3 runs (18 to 50 atoms): 28 to 115 s each on 16 vCPUs (AMD EPYC, Intel Xeon)."]}